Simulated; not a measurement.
{"formula": "Zn0.25Cd0.75TiO3", "space_group": "R-3", "property": "random alloy", "of": {"alloy": "Zn1-xCdxTiO3", "x": 0.75}, "method": {"name": "r²SCAN on a special quasirandom cell of 120 atoms, at 0 K and without the entropy of mixing; the gap is HSE06's without spin–orbit coupling, self-consistent on one k-point, plus what a dense mesh adds in the end members, and with degenerate band edges averaged", "program": "The DFT code, and icet 4.0 for the arrangement", "known_error": "In our tests on 35 oxides of early transition metals to which it gave over 4 eV, HSE06's gap was always wider than the measured one, mostly an edge of absorption, by 1.0 eV on average; in 15 alloys, mostly of tetrahedral semiconductors, its bowing was 0.2 eV off on average."}, "notes": ["A point with no name holds a band edge of an end member, and in the alloy may lie on a valley's slope.", "In our tests two codes' mixing energies differed by up to 1.3 meV per atom, which here would be 0.03 eV in the interaction parameter.", "The distances are means over each shared site's 6 nearest atoms.", "The formation energy is relative to hcp Cd, hcp Zn, ω-Ti (lower in r²SCAN than its usual form) and O₂ molecules.", "Coordinates of k are in the reciprocal axes of the conventional cell."], "structure": {"cell": {"a": 5.21, "c": 14.611}, "sites": [[{"Zn": 0.25, "Cd": 0.75}, "6c", 0, 0, 0.1364], ["Ti", "6c", 0, 0, 0.3516], ["O", "18f", 0.0118, 0.3844, 0.9247]], "relaxed_in": "r²SCAN", "starting_structure": "one between the relaxed ZnTiO3 and CdTiO3, both begun in the structure of ZnTiO3, which is a calculated one from the Materials Project"}, "values": {"band_gap_eV": 4.74, "band_gap_with_spin_orbit_eV": 4.74, "gap_type": "indirect", "valence_top_at": "near k = (0.52, −0.42, 0.21)", "conduction_bottom_at": "near k = (0, 0.29, 0.14)", "least_direct_gap_eV": 4.87, "gaps_to_the_conduction_edge_at_other_points_eV": {"near k = (0.09, 0.39, 0.33)": 4.82, "near k = (0.13, 0.11, 0.35)": 4.85, "Γ": 4.91, "near k = (0, 0, 0.52)": 5.02}, "bowing_at_this_x_eV": -0.03, "end_members_gaps_in_this_structure_eV": {"ZnTiO3": 4.77, "CdTiO3": 4.67}, "mixing_energy_meV_per_atom": 10.1, "interaction_parameter_eV_per_shared_site": 0.269, "formation_energy_eV_per_atom": -2.564, "density_g_per_cm3": 5.7, "volume_Å3_per_atom": 11.45, "volume_above_vegards_law_percent": 0.2, "mean_nearest_neighbour_distances_Å": {"Zn–O": 2.19, "Cd–O": 2.3}}, "ground_state": {"method": "r²SCAN", "program": "dft", "energy_above_hull_meV_per_atom": 12}, "notes_on_the_results": {"notes": ["The bowing is of the gap from near k = (0.52, −0.42, 0.21) to near k = (0, 0.29, 0.14), which is 4.89 eV in ZnTiO3 and 4.68 in CdTiO3.", "The structure is the supercell's average, in ZnTiO3's symmetry, and the atoms lie up to 0.17 Å from its sites. A learned potential took the relaxation's first steps, and DFT finished it."]}, "run_times": {"this_property": ["r²SCAN single point, 2 runs (10 atoms): 6 s (432 k-points) and 9 s (98 k-points, spin-polarised) on 4 vCPUs (Intel Xeon).", "r²SCAN relaxation (10 atoms, 98 k-points, 5 steps): 7 s on 4 vCPUs (Intel Xeon 6975P-C).", "r²SCAN single point with band energies, 3 runs (10 atoms, 98 k-points): from 5 s (bands at 30 k-points) to 11 s (bands at 31 k-points) on 4 vCPUs (Intel Xeon), summing to 23 s.", "The learned potential PET-MAD, first guess at the structure, which DFT may not use (10 atoms): 13 s on 4 vCPUs (AMD EPYC).", "r²SCAN single point, 4 runs (10 atoms): from 8 s (98 k-points, spin-polarised) to 12 s (96 k-points) on 4 vCPUs, summing to 42 s.", "r²SCAN relaxation (10 atoms, 98 k-points, 6 steps): 12 s on 4 vCPUs (Intel Xeon).", "r²SCAN relaxation (120 atoms, 2×2×2 k-mesh, 5 steps): 2.2 min on 16 vCPUs (Intel Xeon).", "r²SCAN single point with band energies, 5 runs (10 atoms): from 6 s (12 k-points, bands at 6 k-points) to 16 s (98 k-points, bands at 92 k-points) on 4 vCPUs (Intel Xeon), summing to 54 s.", "r²SCAN single point with band energies (120 atoms, 1 k-point, bands at 14 k-points): 58 s on 16 vCPUs (AMD EPYC).", "The learned potential PET-MAD, relaxations of the shaken end members, with the choice of their supercell (120 atoms): 42 s on 4 vCPUs (AMD EPYC).", "HSE06 single point with band energies, 4 runs (10 atoms, bands at 6 k-points): from 11 s (50 k-points) to 29 s (12 k-points) on 16 vCPUs (Intel Xeon), summing to 77 s.", "icet and the learned potential PET-MAD, search for a special quasirandom structure, and its relaxation to start DFT from (120 atoms): 55 s on 4 vCPUs (AMD EPYC).", "r²SCAN+SOC single point with band energies, 2 runs (10 atoms, 12 k-points, bands at 6 k-points): 13 to 14 s each on 4 vCPUs (Intel Xeon).", "HSE06 single point with unfolded bands (120 atoms, 1 k-point, bands at 6 k-points): 58 min on 16 vCPUs (Intel Xeon).", "Together these used 17 vCPU-hours.", "Its runs, timed or not, include those on its pure end members."]}}